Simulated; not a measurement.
{"formula": "K3NdV2O8", "space_group": "P2_1/m", "property": "orbital make-up of the electronic states", "method": {"name": "r²SCAN, with Löwdin's projections of the states", "program": "our DFT code", "known_error": "In our tests on 61 crystals, our DFT code and VASP agreed within 0.05 eV on a centre and 1 point on a share nine times in ten, but another choice of orbitals often changes a share by 10 to 60% of itself, and typically moves a centre by 0.1 eV, or by 0.3 for an early metal's d and 0.7 for a metal's p."}, "notes": ["Our DFT code projects the states on free atoms' orbitals, made orthogonal by Löwdin's method, and our own script averages over energy, so counts and shares are approximate.", "A shell's centre is the mean energy of the middle 80% of its filled states, over all its element's atoms, and its marks are the means around their 10% and 90% points. Its count includes its share of the bonds, so a formally empty shell has one too.", "What a shell has below the lowest energy that is counted, as in the 2s bands of N, O and F, is left out, so its count can be short.", "Energies are from the valence-band top, and states are counted down to −12 eV, or −17 for K 3p. A shell may have gaps between its marks, so its centre is a mean and needn't be a level. Weight in a distant band can pull a mark far out, and the centre too.", "The shares of the highest filled and the lowest empty state are means over any states that are degenerate with them. Those within 0.3 eV can differ, since a flatter band nearby can outweigh that state.", "The rest of the states lies in shells that aren't named, such as most elements' outer s, or in no orbital, as between the atoms. Most metals' empty p shells aren't projected on, so their neighbours' counts and shares take in part of that weight.", "The d shell of Nd is wide enough to take in part of the neighbours' states, so its weight in the filled states can be too high.", "The remaining notes are on the crystal's structure and ground state.", "Nd is calculated as trivalent, with its 4f electrons held in the core, so their moment and levels are left out. Its PAW file is pslibrary's, regenerated with an added f projector that was set by agreement with VASP.", "The gap in r²SCAN is usually too narrow, but the 4f levels that are left out, above all Pr's and Tb's, can really lie inside a wide gap, and make the real one narrower still."], "caution": "The crystal's structure or ground state is in some doubt; see the notes after the results.", "structure": {"cell": {"a": 7.532, "b": 5.927, "c": 9.912, "beta": 90.72}, "sites": [["K", "2e", 0.0052, 0.25, 0.1911], ["K", "2e", 0.3129, 0.25, 0.9198], ["K", "2e", 0.8643, 0.25, 0.5875], ["Nd", "2e", 0.507, 0.25, 0.2921], ["V", "2e", 0.3062, 0.25, 0.5763], ["V", "2e", 0.7416, 0.25, 0.9134], ["O", "2e", 0.2088, 0.25, 0.4196], ["O", "2e", 0.5266, 0.25, 0.5437], ["O", "2e", 0.6726, 0.25, 0.0779], ["O", "2e", 0.9636, 0.25, 0.9073], ["O", "4f", 0.2497, 0.0129, 0.6652], ["O", "4f", 0.3386, 0.5127, 0.1672]], "relaxed_in": "r²SCAN", "starting_structure": "a calculated one from the Materials Project"}, "values": {"filled_shells": {"K 3p": {"electrons_per_atom": 6.0, "centre_eV": -11.4, "lower_mark_eV": -11.8, "upper_mark_eV": -11.1}, "Nd 5d": {"electrons_per_atom": 1.2, "centre_eV": -2.47, "lower_mark_eV": -3.3, "upper_mark_eV": -1.0}, "V 3d": {"electrons_per_atom": 3.0, "centre_eV": -2.8, "lower_mark_eV": -3.3, "upper_mark_eV": -2.1}, "O 2p": {"electrons_per_atom": 4.9, "centre_eV": -1.72, "lower_mark_eV": -3.1, "upper_mark_eV": -0.3}}, "shares_within_0.3_eV_of_the_valence_band_top_percent": {"O 2p": 98, "the rest": 1}, "shares_within_0.3_eV_of_the_conduction_band_bottom_percent": {"V 3d": 67, "O 2p": 24, "Nd 5d": 4, "the rest": 5}, "shares_of_the_highest_filled_state_percent": {"O 2p": 99, "the rest": 1}, "shares_of_the_lowest_empty_state_percent": {"V 3d": 64, "O 2p": 22, "Nd 5d": 9, "the rest": 4}}, "ground_state": {"method": "r²SCAN", "program": "our DFT code", "energy_above_hull_meV_per_atom": 0, "magnetic_order_without_4f_moments": "none"}, "notes_on_the_results": {"notes": ["The highest energy at which K 3p holds most of the states is −11.06 eV, and the next band begins 7.40 eV above that.", "The remaining notes are on the crystal's structure and ground state.", "Learned potentials relaxed some other structures of this formula and put them higher, and DFT didn't calculate them, so one may still be lower."]}, "run_times": {"this_property": ["Our DFT code, r²SCAN single point with density of states (28 atoms, 60 k-points, 480-point k-mesh for the density of states): 60 s on 16 vCPUs (AMD EPYC)."]}}